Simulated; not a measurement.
{"formula": "K4Y3UTe8", "space_group": "R-3m", "property": "band gap", "method": {"name": "HSE06, without phonons or spin–orbit coupling", "program": "dft", "known_error": "We have no test on such magnets, and in our tests on four magnetic dioxides of actinides HSE06 missed the measured gap by 0.3 eV on average."}, "notes": ["Whether the gap is direct is left open, since the calculated cell is nearly 4 copies of a smaller one, whose bands it folds together.", "Spin–orbit coupling, which is left out, splits the 5f bands of uranium, and may change this gap markedly.", "HSE06 with spin–orbit coupling isn't set up here for magnets.", "The remaining notes are on the crystal's structure and ground state.", "A partly filled 5f shell has several states in r²SCAN, and a calculation can end in one that is up to 0.1 eV per atom above the lowest, with another gap and another ranking of the magnetic orders.", "The ground state's moments on uranium are the spins alone, without the orbital moments that spin–orbit coupling brings. The real moments on uranium, and their order, may be quite different, or they may vanish.", "The ground state's two gaps alone don't show whether spin–orbit coupling has inverted the bands.", "r²SCAN+rVV10 can choose the wrong magnetic order, or give one to a crystal that really has none."], "caution": "Some of these results are doubtful; see the notes after them.", "values": {"band_gap_eV": 1.32, "gap_type": null, "least_direct_gap_eV": null, "band_gap_with_spin_orbit_eV": null}, "structure": {"cell": {"a": 8.997, "c": 24.31}, "sites": [["K", "3a", 0, 0, 0], ["K", "9e", 0.5, 0, 0], ["Y", "9d", 0.5, 0, 0.5], ["U", "3b", 0, 0, 0.5], ["Te", "6c", 0, 0, 0.237], ["Te", "18h", 0.1635, 0.8365, 0.0953]], "relaxed_in": "r²SCAN+rVV10", "starting_structure": "a calculated one from the Alexandria database"}, "ground_state": {"method": "r²SCAN+rVV10", "program": "dft", "energy_above_hull_meV_per_atom": 2, "band_gap_eV": 0.39, "band_gap_with_spin_orbit_eV": 0.21, "magnetic_order": "ferromagnetic", "kind_of_order_is_decided_in_this_method": false}, "notes_on_the_results": {"notes": ["HSE06's state is the lower of two that were found with the d or f orbitals filled differently, by 1 meV per atom.", "The remaining notes are on the crystal's structure and ground state.", "The magnetic order is undecided, since the lowest states are too close to rank with confidence. The spins lie 9.0 Å or more apart and hardly couple, so they would be paramagnetic at all but the lowest temperatures."]}, "run_times": {"this_property": ["HSE06 single point with band energies (16 atoms, 16 k-points, bands at 2 k-points, spin-polarised): 2.9 min on 16 vCPUs (AMD EPYC).", "HSE06 single point with band energies (16 atoms, 16 k-points, bands at 2 k-points, spin-polarised): 2.7 min on 32 vCPUs (Intel Xeon).", "PBEsol+U single point, 3 runs (16 atoms, 9 k-points, spin-polarised): 25 s to 3.5 min each on 4 vCPUs (Intel Xeon), summing to 4.7 min.", "PBEsol+U search for the lowest filling of the orbitals (16 atoms, 9 k-points, spin-polarised, light settings): 74 s on 4 vCPUs (Intel Xeon).", "Together these used 2.6 vCPU-hours."]}}